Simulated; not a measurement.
{"formula": "NiIn3", "space_group": "Cmcm", "property": "optical response and colour of a metal", "method": {"name": "r²SCAN", "program": "dft", "known_error": "In our tests on 21 metals, its reflectance near 633 nm missed the measured one by 4 percentage points in the median, but by 19 to 28 in copper, TiN and AuAl₂, and in an earlier test by 38 in VN."}, "notes": ["The spectrum is that of independent particles, without local fields or spin–orbit coupling. The free electrons' damping isn't calculated, but taken as 0.1 eV. The transitions between bands are smeared by 0.1 eV, and their lifetimes, which would smooth peaks and dips, are left out.", "A reflectance is a flat surface's at normal incidence, and the colour is that of its mirror reflection in daylight. They and ε are means over polarisations. The film is free-standing and has that mean ε, and the sunlight is AM1.5G. The sphere is far smaller than the wavelength, and a value for a range is a mean over photon energy. The dip is the lowest clear local minimum from 390 to 750 nm, and its place is only rough.", "The lowest plasmon is taken as the first energy at which ε₁ rises through zero with an ε₂ under 2, or under 5 if that zero is sharp. The strongest peak of energy loss can lie far higher. Over 8 eV ε₁ often grazes zero, so the plasmon can be many eV wide, and another zero could have counted. Its energy hasn't been tested against measurement."], "caution": "The crystal's structure or ground state is in some doubt; see the notes after the results.", "structure": {"cell": {"a": 4.006, "b": 9.605, "c": 8.327}, "sites": [["Ni", "4c", 0, 0.2227, 0.25], ["In", "4c", 0, 0.9389, 0.25], ["In", "8f", 0, 0.3545, 0.5512]], "relaxed_in": "r²SCAN", "starting_structure": "a calculated one from the Alexandria database"}, "values": {"unscreened_plasma_energy_of_free_electrons_eV": 5.69, "least_unscreened_plasma_energy_over_polarisations_eV": 5.24, "polarisation_of_plasmon_and_onset": "along a", "lowest_plasmon_eV": 12.2, "interband_onset_eV": null, "reflectance_percent": {"450 nm": 67, "550 nm": 68, "633 nm": 69, "650 nm": 69}, "permittivity_at_633_nm": {"ε1": -13, "ε2": 31}, "dip_in_reflectance": {"wavelength_nm": 480, "reflectance_percent": 65}, "interband_ε2": {"0.5 eV": 53, "0.75 eV": 60, "1 eV": 65, "1.25 eV": 54, "1.5 eV": 40, "2 eV": 30, "3 eV": 20, "5 eV": 3.9}, "plasmonic_quality_−ε1/ε2_at_633_nm": 0.42, "colour_CIELAB": {"L*": 86, "a*": 2, "b*": 1, "C*": 2}, "sunlight_absorbed_by_an_opaque_piece_percent": 29, "daylight_through_a_10_nm_film_percent": 14, "width_of_hyperbolic_range_eV": 0.0, "absorption_of_a_small_sphere_in_water_um2_per_um3": {"400 to 700 nm": 9.3, "700 to 1350 nm": 2.9}, "mean_interband_ε2_from_800_to_2500_nm": 56}, "ground_state": {"method": "r²SCAN", "program": "dft", "energy_above_hull_meV_per_atom": 70, "magnetic_order": "none"}, "notes_on_the_results": {"notes": ["The free electrons' plasma energy is 5.69 eV (6.2 along a, 5.6 along b and 5.2 along c). The plasmon is given for light polarised along a, where the crystal conducts best. With the transitions between bands, the lowest plasmon lies at 12.20 eV, where that polarisation's ε₁ rises through zero and ε₂, with the free electrons' part, is 0.46.", "Up to 8 eV, the mean ε₂ of the transitions between bands has a local peak of 66 at 1.0 eV. For light polarised along a, the ε₂ of the transitions between bands is already over 1 at 0.3 eV, the lowest energy that is looked at, so no onset is given. A clear window, in which it stays under 1 just above the plasmon, is looked for only where the plasmon lies under 5 eV.", "At 633 nm, depending on the polarisation, it reflects 69% along a, 74% along b and 64% along c, a contrast of 9 points by the unrounded values.", "The absorption of a small sphere of it in water has no strong, clear peak between 0.5 and 5 eV, but rises to 75 μm² per μm³ by 5 eV. The sphere's plasmon needs ε₁ near −3.5 and a small ε₂.", "From 0.71 eV to 1.09 eV, ε₁ is negative for one polarisation and positive for another. But to count as hyperbolic it has to be larger in size than ε₂ in both, and no such range is 0.05 eV wide. Within that stretch it comes nearest at 0.81 eV, where ε is −29 + 62i along a, −6.3 + 80i along b and 4.9 + 60i along c.", "The remaining notes are on the crystal's structure and ground state.", "The crystal's relaxation began in space group P2_1/m with 8 atoms in the primitive cell, and ended within 0.03 Å of the higher symmetry of space group Cmcm.", "Another structure of this formula, one built by analogy with a form of NiAl₃, in space group Pnma, lies 18 meV per atom below the crystal."]}, "run_times": {"this_property": ["r²SCAN single point with independent-particle optics (8 atoms, 378 k-points, 115 bands, k·p interpolation between the k-points): 4.5 min on 4 vCPUs (Intel Xeon)."]}}